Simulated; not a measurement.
{"formula": "Nb5Ge", "space_group": "Cmmm", "property": "orbital make-up of the electronic states", "method": {"name": "r²SCAN, with Löwdin's projections of the states", "program": "our DFT code", "known_error": "In our tests on 61 crystals, our DFT code and VASP agreed within 0.05 eV on a centre and 1 point on a share nine times in ten, but another choice of orbitals often changes a share by 10 to 60% of itself, and typically moves a centre by 0.1 eV, or by 0.3 for an early metal's d and 0.7 for a metal's p."}, "notes": ["Our DFT code projects the states on free atoms' orbitals, made orthogonal by Löwdin's method, and our own script averages over energy, so counts and shares are approximate.", "A shell's centre is the mean energy of the middle 80% of its filled states, over all its element's atoms, and its marks are the means around their 10% and 90% points. Its count includes its share of the bonds, so a formally empty shell has one too.", "Energies are from the Fermi level, and states are counted down to −17 eV. A shell may have gaps between its marks, so its centre is a mean and needn't be a level. Weight in a distant band can pull a mark far out, and the centre too.", "Densities of states are of both spins, and are converged to about 5%, except beside narrow peaks and in dips. Those at the Fermi level are averaged over about 0.1 eV, so beside a steep edge they take in its tail.", "The rest of the states lies in shells that aren't named, such as most elements' outer s, or in no orbital, as between the atoms. Most metals' empty p shells aren't projected on, so their neighbours' counts and shares take in part of that weight."], "values": {"filled_shells": {"Nb 4d": {"electrons_per_atom": 4.2, "centre_eV": -1.87, "lower_mark_eV": -3.9, "upper_mark_eV": -0.4}, "Ge 4s": {"electrons_per_atom": 1.3, "centre_eV": -9.38, "lower_mark_eV": -10.1, "upper_mark_eV": -6.1}, "Ge 4p": {"electrons_per_atom": 3.0, "centre_eV": -3.36, "lower_mark_eV": -5.0, "upper_mark_eV": -0.9}}, "states_at_the_fermi_level_per_eV_per_atom": 0.7, "mean_states_per_eV_per_atom_in_ranges_from_the_fermi_level": {"−1.5 to 0 eV": 1.14, "−0.3 to 0 eV": 0.95, "0 to 0.3 eV": 0.65, "0 to 1.5 eV": 0.63}, "shares_at_the_fermi_level_percent": {"Nb 4d": 80, "Ge 4p": 7, "Ge 4s": 1, "the rest": 12}, "states_at_the_fermi_level_per_eV_per_atom_of_its_element": {"Nb 4d": 0.68, "Ge 4s": 0.026, "Ge 4p": 0.29}}, "structure": {"cell": {"a": 4.425, "b": 13.628, "c": 3.477}, "sites": [["Nb", "2a", 0, 0, 0], ["Nb", "4i", 0, 0.3335, 0], ["Nb", "4j", 0, 0.1599, 0.5], ["Ge", "2c", 0.5, 0, 0.5]], "relaxed_in": "r²SCAN", "starting_structure": "a calculated one from the Alexandria database"}, "ground_state": {"method": "r²SCAN", "program": "our DFT code", "energy_above_hull_meV_per_atom": 67, "magnetic_order": "none"}, "notes_on_the_results": {"notes": ["Within 1.5 eV of the Fermi level the density of states, per eV and atom and averaged over about 0.1 eV, is highest (1.65) at −1.00 eV. It stays above half of that from −2.98 to −0.08 eV. Within 1.5 eV of the Fermi level it is lowest (0.44) at +0.80 eV."]}, "run_times": {"this_property": ["Our DFT code, r²SCAN single point with density of states (6 atoms, 810 k-points, 4,864-point k-mesh for the density of states): 23 s on 16 vCPUs (AMD EPYC)."]}}